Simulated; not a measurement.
{"formula": "Cs2NpSnTe4", "space_group": "P2/m", "property": "Mössbauer parameters", "of": {"nucleus": "119Sn"}, "method": {"name": "r²SCAN+rVV10", "program": "dft", "known_error": "In our tests its isomer shifts missed 27 measured ones by 0.12 mm/s on average, and its splittings were typically a quarter off, and too large for tin(II)."}, "notes": ["The parameters are for atoms at rest. Velocities are for the γ ray of 23.87 keV. The splitting has the sign of eQVzz, for the excited level's tabulated quadrupole moment Q of −132 mb (Stone, IAEA, INDC(NDS)-0833, 2021).", "The hyperfine field rests on the calculated magnetic order, leaves out its orbital and dipolar parts, and isn't given as a value. At Sb in Pd₂MnSb it was 15% too large (Phys. Rev. C 13, OSTI 7362589).", "The isomer shift is against CaSnO₃ or SnO₂, from the density at the nucleus by a straight line that is fitted to the measured shifts of 27 sites. How well it ranks similar crystals hasn't been tested.", "Spin–orbit coupling is left out, which can move the gradients at and beside Np, Sn and Te. In our tests it moved some heavy elements' by next to nothing, and Bi's in Bi₂Se₃ by over half.", "The gradients are those of the magnetic state, whose order, uneven filling of the orbitals or slight distortion can give a site a gradient or an asymmetry that the structure's symmetry forbids.", "The remaining notes are on the crystal's structure and ground state.", "A partly filled 5f shell has several states in r²SCAN, and a calculation can end in one that is up to 0.1 eV per atom above the lowest, with another gap and another ranking of the magnetic orders.", "The ground state's moments on neptunium are the spins alone, without the orbital moments that spin–orbit coupling brings. The real moments on neptunium, and their order, may be quite different, or they may vanish.", "r²SCAN+rVV10 can choose the wrong magnetic order, or give one to a crystal that really has none."], "caution": "The crystal's structure or ground state is in some doubt; see the notes after the results.", "structure": {"cell": {"a": 8.035, "b": 4.588, "c": 9.091, "beta": 106.37}, "sites": [["Cs", "1a", 0, 0, 0], ["Cs", "1e", 0.5, 0.5, 0], ["Np", "1f", 0, 0.5, 0.5], ["Sn", "1g", 0.5, 0, 0.5], ["Te", "2m", 0.2227, 0, 0.6887], ["Te", "2n", 0.258, 0.5, 0.3115]], "relaxed_in": "r²SCAN+rVV10", "starting_structure": "a calculated one from the Alexandria database"}, "values": {"sites": {"Sn": {"isomer_shift_mm_per_s": 3.56, "quadrupole_splitting_mm_per_s": -0.23, "Vzz_1e21_V_per_m2": 2.79, "asymmetry": 0.16, "Vzz_axis": "at 24° to its shortest bond (to Te)", "contact_hyperfine_field_T": null}}}, "ground_state": {"method": "r²SCAN+rVV10", "program": "dft", "energy_above_hull_meV_per_atom": 54, "magnetic_order": "antiferromagnetic"}, "notes_on_the_results": {"notes": ["At Sn the calculation gives a contact hyperfine field of zero.", "By Löwdin's projections, Sn's valence shell holds 1.88 s and 1.87 p electrons, of which the p orbital along the axis of Vzz holds 0.60 electrons, and the two across it 0.64 each on average. These counts move charge from anions to cations, so they compare only between sites with like neighbours, and to about 0.03 electron. In our tests an imbalance of under 0.2 electron followed the gradient poorly. In a few test crystals an s electron was worth about +3.6 mm/s of shift, and a p electron −0.4.", "The remaining notes are on the crystal's structure and ground state.", "In r²SCAN+rVV10, a gap as narrow as this crystal's is often half the real one, or less."]}, "run_times": {"this_property": ["r²SCAN+rVV10 single point with electric field gradients (16 atoms, 60 k-points, spin-polarised): 2.9 min on 16 vCPUs (Intel Xeon).", "r²SCAN+rVV10 single point (16 atoms, 60 k-points, spin-polarised): 1.9 min on 16 vCPUs (Intel Xeon).", "Together these used 77 vCPU-minutes."]}}